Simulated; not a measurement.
{"series": "Quadrupole couplings: pairs of H in oxygen vacancies in amorphous In–Ga–Zn oxide (In:Ga:Zn = 1:4:1)", "what_changes": "the site", "about": "These values are gathered from the members' own records, and the series may have further members that aren't given here. A pair of members is compared in the methods that have both. The methods disagree on it if two put it in opposite orders, each by more than any stated margin, and it's otherwise too close to tell if one is within that margin. Signs are counted likewise. A percentage is null where the mean size is within the margin. Agreement between methods doesn't show that they're right.", "quantities": [{"quantity": "the size of ⁷¹Ga's C_Q at the nearest metal to an H on metal at charge 0, in MHz", "methods_and_checks": ["Plane-wave PAW DFT in VASP 6.6.1, with the potentials In_d, Ga_d_GW, Zn, O and H, at 450 eV, in a periodic amorphous cell of about 72 metal atoms, made self-consistent at the one k-point (¼, ¼, ¼). Each run begins with a rough one in PBEsol, which in a charged cell gives a BRMIX warning, as it starts from neutral atoms. Every run is a single point at a structure that r²SCAN relaxed in our DFT code, in a cell that a learned potential had quenched. A defect's structure is a minimum from a search about one site. It needn't be the lowest there, nor its charge the stable one. The cell has one defect for about 100 O, and a uniform background cancels any charge. Its O are matched to the perfect film's by the least movement, which also names any vacant site, and a distance from the defect is from the nearest of that site and its H. r²SCAN and LAK are meta-GGAs, and HSE06 is a screened hybrid. A quadrupole coupling, as NMR sees it, is C_Q = eQV_zz/h, where V_zz is the largest principal value in size of the electric field gradient at the nucleus, with the atoms at rest and no spin. η is that tensor's asymmetry, from 0 to 1, and near 1 the sign of C_Q means little. Q is 2.85783 for ²H, −25.58 for ¹⁷O, 772 for ¹¹⁵In, 107 for ⁷¹Ga and 122 for ⁶⁷Zn, in mb (Pyykkö, Mol. Phys. 116, 1328, 2018), the last good to 8%. The cores are frozen, so their polarisation is left out. The atoms described are any H, any hydroxyl's O, the nearest metal to any H on metal and, where electrons are trapped, the nearby metal or pair of metals whose spheres gain most s electrons in r²SCAN. Beside an H, those must also match the metals that hold the electrons in our DFT code. If that leaves no O or no metal, the most changed one is added, which is that within 4 Å whose 1s level the defect moves most, up or down. In, Ga and Zn count as bonded to O within 2.65, 2.35 and 2.5 Å, and to H within 2.45, 2.2 and 2.25, and H to O within 1.3. Against PySCF's r²SCAN with all electrons in 11 small molecules, the gradients at In, Ga and Zn were on average 10 to 12% too small with the usual potentials, and 2 to 4% with semicore ones, which free the next s and p shells. With either they were about 4% too small at O, and 3% too large at H. In four cells of amorphous InGaZnO₄, semicore potentials raised In's by 10%, Ga's by 9% and Zn's by 4%. No value here is corrected for that. In five defects' cells with the usual potentials, a cutoff of 600 eV or four k-points moved an element's in r²SCAN by under 1% on average. No larger cell was tried, and no second code has repeated a film. Against seven measured couplings of Zn, Ga and O in crystalline oxides and hydroxides, r²SCAN's median miss was 20%, which misses our bar of 15%, LAK's 20% and HSE06's 18%. r²SCAN's were 20 to 26% too small at three Ga, 43% at the one Zn, and up to 17% too large at three O. With semicore potentials, which we tried afterwards, its median miss was 18%. We found none at In or H, or in a film."], "members": [{"member": "cell 1, site 158, Ga 25 (4 O and 1 H)", "r²SCAN": 24.5, "LAK": 24.5, "HSE06": 25.0}, {"member": "cell 1, site 158, Ga 55 (4 O and 1 H)", "r²SCAN": 28.6, "LAK": 28.5, "HSE06": 29.3}, {"member": "cell 2, site 164, Ga 13 (3 O and 2 H)", "r²SCAN": 19.5, "LAK": 19.6, "HSE06": 20.1}, {"member": "cell 2, site 164, Ga 52 (3 O and 1 H)", "r²SCAN": 18.2, "LAK": 18.2, "HSE06": 18.8}, {"member": "cell 4, site 108, Ga 21 (3 O and 1 H)", "note": "Its form leaves a lasting rearrangement of the film.", "r²SCAN": 28.6, "LAK": 28.7, "HSE06": 29.2}, {"member": "cell 4, site 108, Ga 27 (3 O and 1 H)", "note": "Its form leaves a lasting rearrangement of the film.", "r²SCAN": 26.6, "LAK": 26.9, "HSE06": 27.4}, {"member": "cell 5, site 133, Ga 48 (5 O and 1 H)", "r²SCAN": 18.3, "LAK": 18.6, "HSE06": 18.9}, {"member": "cell 5, site 133, Ga 59 (3 O and 1 H)", "r²SCAN": 16.8, "LAK": 17.0, "HSE06": 17.8}, {"member": "cell 6, site 131, Ga 52 (3 O and 1 H)", "note": "Its form leaves a lasting rearrangement of the film.", "r²SCAN": 25.9, "LAK": 25.8, "HSE06": 26.5}, {"member": "cell 6, site 131, Ga 53 (3 O and 1 H)", "note": "Its form leaves a lasting rearrangement of the film.", "r²SCAN": 23.3, "LAK": 23.1, "HSE06": 23.8}, {"member": "cell 8, site 91, Ga 19 (3 O and 1 H)", "r²SCAN": 21.6, "LAK": 21.5, "HSE06": 21.9}], "agreement": {"margin": 0.2, "all methods": {"on_each_member's_sign": {"agree": 11, "disagree": 0}, "on_each_pair's_order": {"agree": 53, "disagree": 0, "too_close_to_tell": 2}}, "LAK against r²SCAN": {"on_each_member's_sign": {"agree": 11, "disagree": 0}, "on_each_pair's_order": {"agree": 53, "disagree": 0, "too_close_to_tell": 2}, "mean_difference": 0.0455, "mean_absolute_difference_as_percent_of_the_mean_size": 0.6, "mean_absolute_difference_in_changes_between_members_as_percent_of_their_mean_size": 3.9}, "HSE06 against r²SCAN": {"on_each_member's_sign": {"agree": 11, "disagree": 0}, "on_each_pair's_order": {"agree": 53, "disagree": 0, "too_close_to_tell": 2}, "mean_difference": 0.618, "mean_absolute_difference_as_percent_of_the_mean_size": 2.7, "mean_absolute_difference_in_changes_between_members_as_percent_of_their_mean_size": 3.8}}}, {"quantity": "the size of ⁷¹Ga's C_Q at the nearest metal to an H on metal at charge +2, in MHz", "methods_and_checks": ["Plane-wave PAW DFT in VASP 6.6.1, with the potentials In_d, Ga_d_GW, Zn, O and H, at 450 eV, in a periodic amorphous cell of about 72 metal atoms, made self-consistent at the one k-point (¼, ¼, ¼). Each run begins with a rough one in PBEsol, which in a charged cell gives a BRMIX warning, as it starts from neutral atoms. Every run is a single point at a structure that r²SCAN relaxed in our DFT code, in a cell that a learned potential had quenched. A defect's structure is a minimum from a search about one site. It needn't be the lowest there, nor its charge the stable one. The cell has one defect for about 100 O, and a uniform background cancels any charge. Its O are matched to the perfect film's by the least movement, which also names any vacant site, and a distance from the defect is from the nearest of that site and its H. r²SCAN and LAK are meta-GGAs, and HSE06 is a screened hybrid. A quadrupole coupling, as NMR sees it, is C_Q = eQV_zz/h, where V_zz is the largest principal value in size of the electric field gradient at the nucleus, with the atoms at rest and no spin. η is that tensor's asymmetry, from 0 to 1, and near 1 the sign of C_Q means little. Q is 2.85783 for ²H, −25.58 for ¹⁷O, 772 for ¹¹⁵In, 107 for ⁷¹Ga and 122 for ⁶⁷Zn, in mb (Pyykkö, Mol. Phys. 116, 1328, 2018), the last good to 8%. The cores are frozen, so their polarisation is left out. The atoms described are any H, any hydroxyl's O, the nearest metal to any H on metal and, where electrons are trapped, the nearby metal or pair of metals whose spheres gain most s electrons in r²SCAN. Beside an H, those must also match the metals that hold the electrons in our DFT code. If that leaves no O or no metal, the most changed one is added, which is that within 4 Å whose 1s level the defect moves most, up or down. In, Ga and Zn count as bonded to O within 2.65, 2.35 and 2.5 Å, and to H within 2.45, 2.2 and 2.25, and H to O within 1.3. Against PySCF's r²SCAN with all electrons in 11 small molecules, the gradients at In, Ga and Zn were on average 10 to 12% too small with the usual potentials, and 2 to 4% with semicore ones, which free the next s and p shells. With either they were about 4% too small at O, and 3% too large at H. In four cells of amorphous InGaZnO₄, semicore potentials raised In's by 10%, Ga's by 9% and Zn's by 4%. No value here is corrected for that. In five defects' cells with the usual potentials, a cutoff of 600 eV or four k-points moved an element's in r²SCAN by under 1% on average. No larger cell was tried, and no second code has repeated a film. Against seven measured couplings of Zn, Ga and O in crystalline oxides and hydroxides, r²SCAN's median miss was 20%, which misses our bar of 15%, LAK's 20% and HSE06's 18%. r²SCAN's were 20 to 26% too small at three Ga, 43% at the one Zn, and up to 17% too large at three O. With semicore potentials, which we tried afterwards, its median miss was 18%. We found none at In or H, or in a film."], "members": [{"member": "cell 1, site 158, Ga 55 (4 O and 1 H)", "r²SCAN": 16.0, "LAK": 15.9, "HSE06": 16.8}, {"member": "cell 2, site 164, Ga 13 (3 O and 1 H)", "r²SCAN": 25.6, "LAK": 25.5, "HSE06": 26.4}, {"member": "cell 4, site 108, Ga 21 (3 O and 1 H)", "note": "Its form lies over another that a wider search found at its site.", "r²SCAN": 23.1, "LAK": 23.1, "HSE06": 23.6}, {"member": "cell 4, site 108, from a later search, Ga 21 (3 O and 1 H)", "r²SCAN": 18.7, "LAK": 19.0, "HSE06": 19.1}, {"member": "cell 5, site 133, Ga 59 (3 O and 1 H)", "r²SCAN": 18.5, "LAK": 18.5, "HSE06": 19.5}, {"member": "cell 6, site 131, Ga 53 (3 O and 1 H)", "note": "Its form leaves a lasting rearrangement of the film.", "r²SCAN": 19.7, "LAK": 19.5, "HSE06": 20.0}, {"member": "cell 8, site 91, Ga 19 (4 O and 1 H)", "r²SCAN": 20.8, "LAK": 20.9, "HSE06": 21.8}], "agreement": {"margin": 0.2, "all methods": {"on_each_member's_sign": {"agree": 7, "disagree": 0}, "on_each_pair's_order": {"agree": 20, "disagree": 1}}, "LAK against r²SCAN": {"on_each_member's_sign": {"agree": 7, "disagree": 0}, "on_each_pair's_order": {"agree": 20, "disagree": 0, "too_close_to_tell": 1}, "mean_difference": 0.0, "mean_absolute_difference_as_percent_of_the_mean_size": 0.6, "mean_absolute_difference_in_changes_between_members_as_percent_of_their_mean_size": 5.0}, "HSE06 against r²SCAN": {"on_each_member's_sign": {"agree": 7, "disagree": 0}, "on_each_pair's_order": {"agree": 20, "disagree": 0, "too_close_to_tell": 1}, "mean_difference": 0.686, "mean_absolute_difference_as_percent_of_the_mean_size": 3.4, "mean_absolute_difference_in_changes_between_members_as_percent_of_their_mean_size": 9.0}}}, {"quantity": "the size of ²H's C_Q at an H on metal at charge 0, in MHz", "methods_and_checks": ["Plane-wave PAW DFT in VASP 6.6.1, with the potentials In_d, Ga_d_GW, Zn, O and H, at 450 eV, in a periodic amorphous cell of about 72 metal atoms, made self-consistent at the one k-point (¼, ¼, ¼). Each run begins with a rough one in PBEsol, which in a charged cell gives a BRMIX warning, as it starts from neutral atoms. Every run is a single point at a structure that r²SCAN relaxed in our DFT code, in a cell that a learned potential had quenched. A defect's structure is a minimum from a search about one site. It needn't be the lowest there, nor its charge the stable one. The cell has one defect for about 100 O, and a uniform background cancels any charge. Its O are matched to the perfect film's by the least movement, which also names any vacant site, and a distance from the defect is from the nearest of that site and its H. r²SCAN and LAK are meta-GGAs, and HSE06 is a screened hybrid. A quadrupole coupling, as NMR sees it, is C_Q = eQV_zz/h, where V_zz is the largest principal value in size of the electric field gradient at the nucleus, with the atoms at rest and no spin. η is that tensor's asymmetry, from 0 to 1, and near 1 the sign of C_Q means little. Q is 2.85783 for ²H, −25.58 for ¹⁷O, 772 for ¹¹⁵In, 107 for ⁷¹Ga and 122 for ⁶⁷Zn, in mb (Pyykkö, Mol. Phys. 116, 1328, 2018), the last good to 8%. The cores are frozen, so their polarisation is left out. The atoms described are any H, any hydroxyl's O, the nearest metal to any H on metal and, where electrons are trapped, the nearby metal or pair of metals whose spheres gain most s electrons in r²SCAN. Beside an H, those must also match the metals that hold the electrons in our DFT code. If that leaves no O or no metal, the most changed one is added, which is that within 4 Å whose 1s level the defect moves most, up or down. In, Ga and Zn count as bonded to O within 2.65, 2.35 and 2.5 Å, and to H within 2.45, 2.2 and 2.25, and H to O within 1.3. Against PySCF's r²SCAN with all electrons in 11 small molecules, the gradients at In, Ga and Zn were on average 10 to 12% too small with the usual potentials, and 2 to 4% with semicore ones, which free the next s and p shells. With either they were about 4% too small at O, and 3% too large at H. In four cells of amorphous InGaZnO₄, semicore potentials raised In's by 10%, Ga's by 9% and Zn's by 4%. No value here is corrected for that. In five defects' cells with the usual potentials, a cutoff of 600 eV or four k-points moved an element's in r²SCAN by under 1% on average. No larger cell was tried, and no second code has repeated a film. Against seven measured couplings of Zn, Ga and O in crystalline oxides and hydroxides, r²SCAN's median miss was 20%, which misses our bar of 15%, LAK's 20% and HSE06's 18%. r²SCAN's were 20 to 26% too small at three Ga, 43% at the one Zn, and up to 17% too large at three O. With semicore potentials, which we tried afterwards, its median miss was 18%. We found none at In or H, or in a film."], "members": [{"member": "cell 1, site 158, H 173 (Ga)", "r²SCAN": 0.069, "LAK": 0.072, "HSE06": 0.07}, {"member": "cell 1, site 158, H 174 (Ga)", "r²SCAN": 0.083, "LAK": 0.087, "HSE06": 0.084}, {"member": "cell 2, site 164, H 173 (GaZn)", "r²SCAN": 0.097, "LAK": 0.1, "HSE06": 0.099}, {"member": "cell 2, site 164, H 174 (Ga2)", "r²SCAN": 0.071, "LAK": 0.074, "HSE06": 0.072}, {"member": "cell 3, site 134, H 173 (In)", "r²SCAN": 0.049, "LAK": 0.051, "HSE06": 0.049}, {"member": "cell 3, site 134, H 174 (GaZn)", "r²SCAN": 0.068, "LAK": 0.07, "HSE06": 0.073}, {"member": "cell 4, site 108, H 173 (Ga)", "note": "Its form leaves a lasting rearrangement of the film.", "r²SCAN": 0.079, "LAK": 0.082, "HSE06": 0.08}, {"member": "cell 4, site 108, H 174 (Ga)", "note": "Its form leaves a lasting rearrangement of the film.", "r²SCAN": 0.074, "LAK": 0.077, "HSE06": 0.074}, {"member": "cell 5, site 133, H 173 (Ga2)", "r²SCAN": 0.087, "LAK": 0.09, "HSE06": 0.09}, {"member": "cell 5, site 133, H 174 (GaZn)", "r²SCAN": 0.044, "LAK": 0.046, "HSE06": 0.045}, {"member": "cell 6, site 131, H 173 (Ga)", "note": "Its form leaves a lasting rearrangement of the film.", "r²SCAN": 0.075, "LAK": 0.078, "HSE06": 0.076}, {"member": "cell 6, site 131, H 174 (InGa)", "note": "Its form leaves a lasting rearrangement of the film.", "r²SCAN": 0.086, "LAK": 0.09, "HSE06": 0.088}, {"member": "cell 7, site 161, H 173 (InGa)", "note": "Its form leaves a lasting rearrangement of the film.", "r²SCAN": 0.068, "LAK": 0.07, "HSE06": 0.07}, {"member": "cell 7, site 161, H 174 (InZn2)", "note": "Its form leaves a lasting rearrangement of the film.", "r²SCAN": 0.04, "LAK": 0.041, "HSE06": 0.042}, {"member": "cell 8, site 91, H 173 (Ga)", "r²SCAN": 0.071, "LAK": 0.074, "HSE06": 0.072}, {"member": "cell 8, site 91, H 174 (In)", "r²SCAN": 0.052, "LAK": 0.054, "HSE06": 0.053}], "agreement": {"margin": 0.002, "all methods": {"on_each_member's_sign": {"agree": 16, "disagree": 0}, "on_each_pair's_order": {"agree": 105, "disagree": 0, "too_close_to_tell": 15}}, "LAK against r²SCAN": {"on_each_member's_sign": {"agree": 16, "disagree": 0}, "on_each_pair's_order": {"agree": 112, "disagree": 0, "too_close_to_tell": 8}, "mean_difference": 0.00269, "mean_absolute_difference_as_percent_of_the_mean_size": 3.9, "mean_absolute_difference_in_changes_between_members_as_percent_of_their_mean_size": 4.6}, "HSE06 against r²SCAN": {"on_each_member's_sign": {"agree": 16, "disagree": 0}, "on_each_pair's_order": {"agree": 105, "disagree": 0, "too_close_to_tell": 15}, "mean_difference": 0.0015, "mean_absolute_difference_as_percent_of_the_mean_size": 2.2, "mean_absolute_difference_in_changes_between_members_as_percent_of_their_mean_size": 6.6}}}, {"quantity": "the size of ²H's C_Q at an H on metal at charge +2, in MHz", "methods_and_checks": ["Plane-wave PAW DFT in VASP 6.6.1, with the potentials In_d, Ga_d_GW, Zn, O and H, at 450 eV, in a periodic amorphous cell of about 72 metal atoms, made self-consistent at the one k-point (¼, ¼, ¼). Each run begins with a rough one in PBEsol, which in a charged cell gives a BRMIX warning, as it starts from neutral atoms. Every run is a single point at a structure that r²SCAN relaxed in our DFT code, in a cell that a learned potential had quenched. A defect's structure is a minimum from a search about one site. It needn't be the lowest there, nor its charge the stable one. The cell has one defect for about 100 O, and a uniform background cancels any charge. Its O are matched to the perfect film's by the least movement, which also names any vacant site, and a distance from the defect is from the nearest of that site and its H. r²SCAN and LAK are meta-GGAs, and HSE06 is a screened hybrid. A quadrupole coupling, as NMR sees it, is C_Q = eQV_zz/h, where V_zz is the largest principal value in size of the electric field gradient at the nucleus, with the atoms at rest and no spin. η is that tensor's asymmetry, from 0 to 1, and near 1 the sign of C_Q means little. Q is 2.85783 for ²H, −25.58 for ¹⁷O, 772 for ¹¹⁵In, 107 for ⁷¹Ga and 122 for ⁶⁷Zn, in mb (Pyykkö, Mol. Phys. 116, 1328, 2018), the last good to 8%. The cores are frozen, so their polarisation is left out. The atoms described are any H, any hydroxyl's O, the nearest metal to any H on metal and, where electrons are trapped, the nearby metal or pair of metals whose spheres gain most s electrons in r²SCAN. Beside an H, those must also match the metals that hold the electrons in our DFT code. If that leaves no O or no metal, the most changed one is added, which is that within 4 Å whose 1s level the defect moves most, up or down. In, Ga and Zn count as bonded to O within 2.65, 2.35 and 2.5 Å, and to H within 2.45, 2.2 and 2.25, and H to O within 1.3. Against PySCF's r²SCAN with all electrons in 11 small molecules, the gradients at In, Ga and Zn were on average 10 to 12% too small with the usual potentials, and 2 to 4% with semicore ones, which free the next s and p shells. With either they were about 4% too small at O, and 3% too large at H. In four cells of amorphous InGaZnO₄, semicore potentials raised In's by 10%, Ga's by 9% and Zn's by 4%. No value here is corrected for that. In five defects' cells with the usual potentials, a cutoff of 600 eV or four k-points moved an element's in r²SCAN by under 1% on average. No larger cell was tried, and no second code has repeated a film. Against seven measured couplings of Zn, Ga and O in crystalline oxides and hydroxides, r²SCAN's median miss was 20%, which misses our bar of 15%, LAK's 20% and HSE06's 18%. r²SCAN's were 20 to 26% too small at three Ga, 43% at the one Zn, and up to 17% too large at three O. With semicore potentials, which we tried afterwards, its median miss was 18%. We found none at In or H, or in a film."], "members": [{"member": "cell 1, site 158, H 173 (Ga2)", "r²SCAN": 0.1, "LAK": 0.104, "HSE06": 0.104}, {"member": "cell 2, site 164, H 173 (Ga)", "r²SCAN": 0.076, "LAK": 0.079, "HSE06": 0.077}, {"member": "cell 3, site 134, H 173 (GaZn)", "r²SCAN": 0.054, "LAK": 0.055, "HSE06": 0.057}, {"member": "cell 4, site 108, H 173 (Ga)", "note": "Its form lies over another that a wider search found at its site.", "r²SCAN": 0.074, "LAK": 0.077, "HSE06": 0.075}, {"member": "cell 4, site 108, from a later search, H 173 (Ga2)", "r²SCAN": 0.08, "LAK": 0.083, "HSE06": 0.082}, {"member": "cell 5, site 133, H 173 (Ga2)", "r²SCAN": 0.083, "LAK": 0.086, "HSE06": 0.086}, {"member": "cell 6, site 131, H 173 (Ga)", "note": "Its form leaves a lasting rearrangement of the film.", "r²SCAN": 0.075, "LAK": 0.078, "HSE06": 0.076}, {"member": "cell 7, site 161, H 173 (Zn2)", "note": "Its form relaxes to another structure in HSE06.", "r²SCAN": 0.041, "LAK": 0.042, "HSE06": 0.043}, {"member": "cell 8, site 91, H 173 (InGa)", "r²SCAN": 0.054, "LAK": 0.056, "HSE06": 0.056}], "agreement": {"margin": 0.002, "all methods": {"on_each_member's_sign": {"agree": 9, "disagree": 0}, "on_each_pair's_order": {"agree": 32, "disagree": 0, "too_close_to_tell": 4}}, "LAK against r²SCAN": {"on_each_member's_sign": {"agree": 9, "disagree": 0}, "on_each_pair's_order": {"agree": 32, "disagree": 0, "too_close_to_tell": 4}, "mean_difference": 0.00256, "mean_absolute_difference_as_percent_of_the_mean_size": 3.6, "mean_absolute_difference_in_changes_between_members_as_percent_of_their_mean_size": 5.3}, "HSE06 against r²SCAN": {"on_each_member's_sign": {"agree": 9, "disagree": 0}, "on_each_pair's_order": {"agree": 32, "disagree": 0, "too_close_to_tell": 4}, "mean_difference": 0.00211, "mean_absolute_difference_as_percent_of_the_mean_size": 3.0, "mean_absolute_difference_in_changes_between_members_as_percent_of_their_mean_size": 5.8}}}, {"quantity": "the size of ²H's C_Q at a hydroxyl's H at charge +2, in MHz", "methods_and_checks": ["Plane-wave PAW DFT in VASP 6.6.1, with the potentials In_d, Ga_d_GW, Zn, O and H, at 450 eV, in a periodic amorphous cell of about 72 metal atoms, made self-consistent at the one k-point (¼, ¼, ¼). Each run begins with a rough one in PBEsol, which in a charged cell gives a BRMIX warning, as it starts from neutral atoms. Every run is a single point at a structure that r²SCAN relaxed in our DFT code, in a cell that a learned potential had quenched. A defect's structure is a minimum from a search about one site. It needn't be the lowest there, nor its charge the stable one. The cell has one defect for about 100 O, and a uniform background cancels any charge. Its O are matched to the perfect film's by the least movement, which also names any vacant site, and a distance from the defect is from the nearest of that site and its H. r²SCAN and LAK are meta-GGAs, and HSE06 is a screened hybrid. A quadrupole coupling, as NMR sees it, is C_Q = eQV_zz/h, where V_zz is the largest principal value in size of the electric field gradient at the nucleus, with the atoms at rest and no spin. η is that tensor's asymmetry, from 0 to 1, and near 1 the sign of C_Q means little. Q is 2.85783 for ²H, −25.58 for ¹⁷O, 772 for ¹¹⁵In, 107 for ⁷¹Ga and 122 for ⁶⁷Zn, in mb (Pyykkö, Mol. Phys. 116, 1328, 2018), the last good to 8%. The cores are frozen, so their polarisation is left out. The atoms described are any H, any hydroxyl's O, the nearest metal to any H on metal and, where electrons are trapped, the nearby metal or pair of metals whose spheres gain most s electrons in r²SCAN. Beside an H, those must also match the metals that hold the electrons in our DFT code. If that leaves no O or no metal, the most changed one is added, which is that within 4 Å whose 1s level the defect moves most, up or down. In, Ga and Zn count as bonded to O within 2.65, 2.35 and 2.5 Å, and to H within 2.45, 2.2 and 2.25, and H to O within 1.3. Against PySCF's r²SCAN with all electrons in 11 small molecules, the gradients at In, Ga and Zn were on average 10 to 12% too small with the usual potentials, and 2 to 4% with semicore ones, which free the next s and p shells. With either they were about 4% too small at O, and 3% too large at H. In four cells of amorphous InGaZnO₄, semicore potentials raised In's by 10%, Ga's by 9% and Zn's by 4%. No value here is corrected for that. In five defects' cells with the usual potentials, a cutoff of 600 eV or four k-points moved an element's in r²SCAN by under 1% on average. No larger cell was tried, and no second code has repeated a film. Against seven measured couplings of Zn, Ga and O in crystalline oxides and hydroxides, r²SCAN's median miss was 20%, which misses our bar of 15%, LAK's 20% and HSE06's 18%. r²SCAN's were 20 to 26% too small at three Ga, 43% at the one Zn, and up to 17% too large at three O. With semicore potentials, which we tried afterwards, its median miss was 18%. We found none at In or H, or in a film."], "members": [{"member": "cell 1, site 158, H 174 (Ga3)", "r²SCAN": 0.172, "LAK": 0.169, "HSE06": 0.173}, {"member": "cell 2, site 164, H 174 (InGa2)", "r²SCAN": 0.214, "LAK": 0.212, "HSE06": 0.215}, {"member": "cell 3, site 134, H 174 (GaZn2)", "r²SCAN": 0.243, "LAK": 0.242, "HSE06": 0.244}, {"member": "cell 4, site 108, H 174 (GaZn)", "note": "Its form lies over another that a wider search found at its site.", "r²SCAN": 0.248, "LAK": 0.247, "HSE06": 0.249}, {"member": "cell 4, site 108, from a later search, H 174 (Ga2)", "r²SCAN": 0.261, "LAK": 0.26, "HSE06": 0.263}, {"member": "cell 5, site 133, H 174 (GaZn)", "r²SCAN": 0.211, "LAK": 0.209, "HSE06": 0.211}, {"member": "cell 6, site 131, H 174 (InGa)", "note": "Its form leaves a lasting rearrangement of the film.", "r²SCAN": 0.233, "LAK": 0.232, "HSE06": 0.234}, {"member": "cell 7, site 161, H 174 (GaZn2)", "note": "Its form relaxes to another structure in HSE06.", "r²SCAN": 0.289, "LAK": 0.289, "HSE06": 0.291}, {"member": "cell 8, site 91, H 174 (InGaZn)", "r²SCAN": 0.236, "LAK": 0.235, "HSE06": 0.237}], "agreement": {"margin": 0.002, "all methods": {"on_each_member's_sign": {"agree": 9, "disagree": 0}, "on_each_pair's_order": {"agree": 36, "disagree": 0}}, "LAK against r²SCAN": {"on_each_member's_sign": {"agree": 9, "disagree": 0}, "on_each_pair's_order": {"agree": 36, "disagree": 0}, "mean_difference": -0.00133, "mean_absolute_difference_as_percent_of_the_mean_size": 0.6, "mean_absolute_difference_in_changes_between_members_as_percent_of_their_mean_size": 2.4}, "HSE06 against r²SCAN": {"on_each_member's_sign": {"agree": 9, "disagree": 0}, "on_each_pair's_order": {"agree": 36, "disagree": 0}, "mean_difference": 0.00111, "mean_absolute_difference_as_percent_of_the_mean_size": 0.5, "mean_absolute_difference_in_changes_between_members_as_percent_of_their_mean_size": 1.6}}}, {"quantity": "the size of ¹⁷O's C_Q at a hydroxyl's O at charge +2, in MHz", "methods_and_checks": ["Plane-wave PAW DFT in VASP 6.6.1, with the potentials In_d, Ga_d_GW, Zn, O and H, at 450 eV, in a periodic amorphous cell of about 72 metal atoms, made self-consistent at the one k-point (¼, ¼, ¼). Each run begins with a rough one in PBEsol, which in a charged cell gives a BRMIX warning, as it starts from neutral atoms. Every run is a single point at a structure that r²SCAN relaxed in our DFT code, in a cell that a learned potential had quenched. A defect's structure is a minimum from a search about one site. It needn't be the lowest there, nor its charge the stable one. The cell has one defect for about 100 O, and a uniform background cancels any charge. Its O are matched to the perfect film's by the least movement, which also names any vacant site, and a distance from the defect is from the nearest of that site and its H. r²SCAN and LAK are meta-GGAs, and HSE06 is a screened hybrid. A quadrupole coupling, as NMR sees it, is C_Q = eQV_zz/h, where V_zz is the largest principal value in size of the electric field gradient at the nucleus, with the atoms at rest and no spin. η is that tensor's asymmetry, from 0 to 1, and near 1 the sign of C_Q means little. Q is 2.85783 for ²H, −25.58 for ¹⁷O, 772 for ¹¹⁵In, 107 for ⁷¹Ga and 122 for ⁶⁷Zn, in mb (Pyykkö, Mol. Phys. 116, 1328, 2018), the last good to 8%. The cores are frozen, so their polarisation is left out. The atoms described are any H, any hydroxyl's O, the nearest metal to any H on metal and, where electrons are trapped, the nearby metal or pair of metals whose spheres gain most s electrons in r²SCAN. Beside an H, those must also match the metals that hold the electrons in our DFT code. If that leaves no O or no metal, the most changed one is added, which is that within 4 Å whose 1s level the defect moves most, up or down. In, Ga and Zn count as bonded to O within 2.65, 2.35 and 2.5 Å, and to H within 2.45, 2.2 and 2.25, and H to O within 1.3. Against PySCF's r²SCAN with all electrons in 11 small molecules, the gradients at In, Ga and Zn were on average 10 to 12% too small with the usual potentials, and 2 to 4% with semicore ones, which free the next s and p shells. With either they were about 4% too small at O, and 3% too large at H. In four cells of amorphous InGaZnO₄, semicore potentials raised In's by 10%, Ga's by 9% and Zn's by 4%. No value here is corrected for that. In five defects' cells with the usual potentials, a cutoff of 600 eV or four k-points moved an element's in r²SCAN by under 1% on average. No larger cell was tried, and no second code has repeated a film. Against seven measured couplings of Zn, Ga and O in crystalline oxides and hydroxides, r²SCAN's median miss was 20%, which misses our bar of 15%, LAK's 20% and HSE06's 18%. r²SCAN's were 20 to 26% too small at three Ga, 43% at the one Zn, and up to 17% too large at three O. With semicore potentials, which we tried afterwards, its median miss was 18%. We found none at In or H, or in a film."], "members": [{"member": "cell 1, site 158, O 162 (Ga3)", "r²SCAN": 4.19, "LAK": 4.18, "HSE06": 4.29}, {"member": "cell 2, site 164, O 154 (InGa2)", "r²SCAN": 3.94, "LAK": 4.27, "HSE06": 3.93}, {"member": "cell 3, site 134, O 149 (GaZn2)", "r²SCAN": 5.01, "LAK": 5.31, "HSE06": 5.04}, {"member": "cell 4, site 108, O 163 (GaZn)", "note": "Its form lies over another that a wider search found at its site.", "r²SCAN": 5.69, "LAK": 5.8, "HSE06": 5.75}, {"member": "cell 4, site 108, from a later search, O 151 (Ga2)", "r²SCAN": 7.05, "LAK": 6.87, "HSE06": 7.22}, {"member": "cell 5, site 133, O 92 (GaZn)", "r²SCAN": 5.92, "LAK": 5.72, "HSE06": 6.08}, {"member": "cell 6, site 131, O 97 (InGa)", "note": "Its form leaves a lasting rearrangement of the film.", "r²SCAN": 4.77, "LAK": 4.67, "HSE06": 4.97}, {"member": "cell 7, site 161, O 124 (GaZn2)", "note": "Its form relaxes to another structure in HSE06.", "r²SCAN": 6.64, "LAK": 7.02, "HSE06": 6.63}, {"member": "cell 8, site 91, O 158 (InGaZn)", "r²SCAN": 4.88, "LAK": 5.12, "HSE06": 4.91}], "agreement": {"margin": 0.02, "all methods": {"on_each_member's_sign": {"agree": 9, "disagree": 0}, "on_each_pair's_order": {"agree": 32, "disagree": 4}}, "LAK against r²SCAN": {"on_each_member's_sign": {"agree": 9, "disagree": 0}, "on_each_pair's_order": {"agree": 33, "disagree": 3}, "mean_difference": 0.0967, "mean_absolute_difference_as_percent_of_the_mean_size": 3.8, "mean_absolute_difference_in_changes_between_members_as_percent_of_their_mean_size": 21.4}, "HSE06 against r²SCAN": {"on_each_member's_sign": {"agree": 9, "disagree": 0}, "on_each_pair's_order": {"agree": 35, "disagree": 1}, "mean_difference": 0.0811, "mean_absolute_difference_as_percent_of_the_mean_size": 1.6, "mean_absolute_difference_in_changes_between_members_as_percent_of_their_mean_size": 7.5}}}, {"quantity": "the size of ¹⁷O's C_Q at the most changed O within 4 Å at charge 0, in MHz", "methods_and_checks": ["Plane-wave PAW DFT in VASP 6.6.1, with the potentials In_d, Ga_d_GW, Zn, O and H, at 450 eV, in a periodic amorphous cell of about 72 metal atoms, made self-consistent at the one k-point (¼, ¼, ¼). Each run begins with a rough one in PBEsol, which in a charged cell gives a BRMIX warning, as it starts from neutral atoms. Every run is a single point at a structure that r²SCAN relaxed in our DFT code, in a cell that a learned potential had quenched. A defect's structure is a minimum from a search about one site. It needn't be the lowest there, nor its charge the stable one. The cell has one defect for about 100 O, and a uniform background cancels any charge. Its O are matched to the perfect film's by the least movement, which also names any vacant site, and a distance from the defect is from the nearest of that site and its H. r²SCAN and LAK are meta-GGAs, and HSE06 is a screened hybrid. A quadrupole coupling, as NMR sees it, is C_Q = eQV_zz/h, where V_zz is the largest principal value in size of the electric field gradient at the nucleus, with the atoms at rest and no spin. η is that tensor's asymmetry, from 0 to 1, and near 1 the sign of C_Q means little. Q is 2.85783 for ²H, −25.58 for ¹⁷O, 772 for ¹¹⁵In, 107 for ⁷¹Ga and 122 for ⁶⁷Zn, in mb (Pyykkö, Mol. Phys. 116, 1328, 2018), the last good to 8%. The cores are frozen, so their polarisation is left out. The atoms described are any H, any hydroxyl's O, the nearest metal to any H on metal and, where electrons are trapped, the nearby metal or pair of metals whose spheres gain most s electrons in r²SCAN. Beside an H, those must also match the metals that hold the electrons in our DFT code. If that leaves no O or no metal, the most changed one is added, which is that within 4 Å whose 1s level the defect moves most, up or down. In, Ga and Zn count as bonded to O within 2.65, 2.35 and 2.5 Å, and to H within 2.45, 2.2 and 2.25, and H to O within 1.3. Against PySCF's r²SCAN with all electrons in 11 small molecules, the gradients at In, Ga and Zn were on average 10 to 12% too small with the usual potentials, and 2 to 4% with semicore ones, which free the next s and p shells. With either they were about 4% too small at O, and 3% too large at H. In four cells of amorphous InGaZnO₄, semicore potentials raised In's by 10%, Ga's by 9% and Zn's by 4%. No value here is corrected for that. In five defects' cells with the usual potentials, a cutoff of 600 eV or four k-points moved an element's in r²SCAN by under 1% on average. No larger cell was tried, and no second code has repeated a film. Against seven measured couplings of Zn, Ga and O in crystalline oxides and hydroxides, r²SCAN's median miss was 20%, which misses our bar of 15%, LAK's 20% and HSE06's 18%. r²SCAN's were 20 to 26% too small at three Ga, 43% at the one Zn, and up to 17% too large at three O. With semicore potentials, which we tried afterwards, its median miss was 18%. We found none at In or H, or in a film."], "members": [{"member": "cell 1, site 158, O 162 (Ga4)", "r²SCAN": 3.43, "LAK": 3.26, "HSE06": 3.54}, {"member": "cell 2, site 164, O 155 (Ga2Zn)", "r²SCAN": 4.84, "LAK": 4.61, "HSE06": 4.99}, {"member": "cell 3, site 134, O 158 (InGaZn)", "r²SCAN": 3.86, "LAK": 3.53, "HSE06": 4.05}, {"member": "cell 4, site 108, O 95 (In2GaZn)", "note": "Its form leaves a lasting rearrangement of the film.", "r²SCAN": 2.71, "LAK": 2.66, "HSE06": 2.8}, {"member": "cell 5, site 133, O 159 (Ga3)", "r²SCAN": 6.31, "LAK": 5.93, "HSE06": 6.54}, {"member": "cell 6, site 131, O 113 (InGa2Zn)", "note": "Its form leaves a lasting rearrangement of the film.", "r²SCAN": 2.83, "LAK": 2.67, "HSE06": 2.98}, {"member": "cell 7, site 161, O 102 (Ga3Zn)", "note": "Its form leaves a lasting rearrangement of the film.", "r²SCAN": 1.15, "LAK": 1.09, "HSE06": 1.2}, {"member": "cell 8, site 91, O 87 (Ga3Zn)", "r²SCAN": 2.29, "LAK": 2.23, "HSE06": 2.4}], "agreement": {"margin": 0.02, "all methods": {"on_each_member's_sign": {"agree": 8, "disagree": 0}, "on_each_pair's_order": {"agree": 27, "disagree": 0, "too_close_to_tell": 1}}, "LAK against r²SCAN": {"on_each_member's_sign": {"agree": 8, "disagree": 0}, "on_each_pair's_order": {"agree": 27, "disagree": 0, "too_close_to_tell": 1}, "mean_difference": -0.18, "mean_absolute_difference_as_percent_of_the_mean_size": 5.3, "mean_absolute_difference_in_changes_between_members_as_percent_of_their_mean_size": 7.9}, "HSE06 against r²SCAN": {"on_each_member's_sign": {"agree": 8, "disagree": 0}, "on_each_pair's_order": {"agree": 28, "disagree": 0}, "mean_difference": 0.135, "mean_absolute_difference_as_percent_of_the_mean_size": 3.9, "mean_absolute_difference_in_changes_between_members_as_percent_of_their_mean_size": 3.6}}}, {"quantity": "the size of ¹¹⁵In's C_Q at the nearest metal to an H on metal at charge 0, in MHz", "methods_and_checks": ["Plane-wave PAW DFT in VASP 6.6.1, with the potentials In_d, Ga_d_GW, Zn, O and H, at 450 eV, in a periodic amorphous cell of about 72 metal atoms, made self-consistent at the one k-point (¼, ¼, ¼). Each run begins with a rough one in PBEsol, which in a charged cell gives a BRMIX warning, as it starts from neutral atoms. Every run is a single point at a structure that r²SCAN relaxed in our DFT code, in a cell that a learned potential had quenched. A defect's structure is a minimum from a search about one site. It needn't be the lowest there, nor its charge the stable one. The cell has one defect for about 100 O, and a uniform background cancels any charge. Its O are matched to the perfect film's by the least movement, which also names any vacant site, and a distance from the defect is from the nearest of that site and its H. r²SCAN and LAK are meta-GGAs, and HSE06 is a screened hybrid. A quadrupole coupling, as NMR sees it, is C_Q = eQV_zz/h, where V_zz is the largest principal value in size of the electric field gradient at the nucleus, with the atoms at rest and no spin. η is that tensor's asymmetry, from 0 to 1, and near 1 the sign of C_Q means little. Q is 2.85783 for ²H, −25.58 for ¹⁷O, 772 for ¹¹⁵In, 107 for ⁷¹Ga and 122 for ⁶⁷Zn, in mb (Pyykkö, Mol. Phys. 116, 1328, 2018), the last good to 8%. The cores are frozen, so their polarisation is left out. The atoms described are any H, any hydroxyl's O, the nearest metal to any H on metal and, where electrons are trapped, the nearby metal or pair of metals whose spheres gain most s electrons in r²SCAN. Beside an H, those must also match the metals that hold the electrons in our DFT code. If that leaves no O or no metal, the most changed one is added, which is that within 4 Å whose 1s level the defect moves most, up or down. In, Ga and Zn count as bonded to O within 2.65, 2.35 and 2.5 Å, and to H within 2.45, 2.2 and 2.25, and H to O within 1.3. Against PySCF's r²SCAN with all electrons in 11 small molecules, the gradients at In, Ga and Zn were on average 10 to 12% too small with the usual potentials, and 2 to 4% with semicore ones, which free the next s and p shells. With either they were about 4% too small at O, and 3% too large at H. In four cells of amorphous InGaZnO₄, semicore potentials raised In's by 10%, Ga's by 9% and Zn's by 4%. No value here is corrected for that. In five defects' cells with the usual potentials, a cutoff of 600 eV or four k-points moved an element's in r²SCAN by under 1% on average. No larger cell was tried, and no second code has repeated a film. Against seven measured couplings of Zn, Ga and O in crystalline oxides and hydroxides, r²SCAN's median miss was 20%, which misses our bar of 15%, LAK's 20% and HSE06's 18%. r²SCAN's were 20 to 26% too small at three Ga, 43% at the one Zn, and up to 17% too large at three O. With semicore potentials, which we tried afterwards, its median miss was 18%. We found none at In or H, or in a film."], "members": [{"member": "cell 3, site 134, In 3 (5 O and 1 H)", "r²SCAN": 322.0, "LAK": 321.0, "HSE06": 338.0}, {"member": "cell 7, site 161, In 3 (5 O and 1 H)", "note": "Its form leaves a lasting rearrangement of the film.", "r²SCAN": 131.0, "LAK": 131.0, "HSE06": 140.0}, {"member": "cell 8, site 91, In 0 (4 O and 1 H)", "r²SCAN": 322.0, "LAK": 319.0, "HSE06": 336.0}], "agreement": {"margin": 2.0, "all methods": {"on_each_member's_sign": {"agree": 3, "disagree": 0}, "on_each_pair's_order": {"agree": 2, "disagree": 0, "too_close_to_tell": 1}}, "LAK against r²SCAN": {"on_each_member's_sign": {"agree": 3, "disagree": 0}, "on_each_pair's_order": {"agree": 2, "disagree": 0, "too_close_to_tell": 1}, "mean_difference": -1.33, "mean_absolute_difference_as_percent_of_the_mean_size": 0.5, "mean_absolute_difference_in_changes_between_members_as_percent_of_their_mean_size": 1.6}, "HSE06 against r²SCAN": {"on_each_member's_sign": {"agree": 3, "disagree": 0}, "on_each_pair's_order": {"agree": 2, "disagree": 0, "too_close_to_tell": 1}, "mean_difference": 13.0, "mean_absolute_difference_as_percent_of_the_mean_size": 5.0, "mean_absolute_difference_in_changes_between_members_as_percent_of_their_mean_size": 3.7}}}, {"quantity": "the size of ⁶⁷Zn's C_Q at the nearest metal to an H on metal at charge 0, in MHz", "methods_and_checks": ["Plane-wave PAW DFT in VASP 6.6.1, with the potentials In_d, Ga_d_GW, Zn, O and H, at 450 eV, in a periodic amorphous cell of about 72 metal atoms, made self-consistent at the one k-point (¼, ¼, ¼). Each run begins with a rough one in PBEsol, which in a charged cell gives a BRMIX warning, as it starts from neutral atoms. Every run is a single point at a structure that r²SCAN relaxed in our DFT code, in a cell that a learned potential had quenched. A defect's structure is a minimum from a search about one site. It needn't be the lowest there, nor its charge the stable one. The cell has one defect for about 100 O, and a uniform background cancels any charge. Its O are matched to the perfect film's by the least movement, which also names any vacant site, and a distance from the defect is from the nearest of that site and its H. r²SCAN and LAK are meta-GGAs, and HSE06 is a screened hybrid. A quadrupole coupling, as NMR sees it, is C_Q = eQV_zz/h, where V_zz is the largest principal value in size of the electric field gradient at the nucleus, with the atoms at rest and no spin. η is that tensor's asymmetry, from 0 to 1, and near 1 the sign of C_Q means little. Q is 2.85783 for ²H, −25.58 for ¹⁷O, 772 for ¹¹⁵In, 107 for ⁷¹Ga and 122 for ⁶⁷Zn, in mb (Pyykkö, Mol. Phys. 116, 1328, 2018), the last good to 8%. The cores are frozen, so their polarisation is left out. The atoms described are any H, any hydroxyl's O, the nearest metal to any H on metal and, where electrons are trapped, the nearby metal or pair of metals whose spheres gain most s electrons in r²SCAN. Beside an H, those must also match the metals that hold the electrons in our DFT code. If that leaves no O or no metal, the most changed one is added, which is that within 4 Å whose 1s level the defect moves most, up or down. In, Ga and Zn count as bonded to O within 2.65, 2.35 and 2.5 Å, and to H within 2.45, 2.2 and 2.25, and H to O within 1.3. Against PySCF's r²SCAN with all electrons in 11 small molecules, the gradients at In, Ga and Zn were on average 10 to 12% too small with the usual potentials, and 2 to 4% with semicore ones, which free the next s and p shells. With either they were about 4% too small at O, and 3% too large at H. In four cells of amorphous InGaZnO₄, semicore potentials raised In's by 10%, Ga's by 9% and Zn's by 4%. No value here is corrected for that. In five defects' cells with the usual potentials, a cutoff of 600 eV or four k-points moved an element's in r²SCAN by under 1% on average. No larger cell was tried, and no second code has repeated a film. Against seven measured couplings of Zn, Ga and O in crystalline oxides and hydroxides, r²SCAN's median miss was 20%, which misses our bar of 15%, LAK's 20% and HSE06's 18%. r²SCAN's were 20 to 26% too small at three Ga, 43% at the one Zn, and up to 17% too large at three O. With semicore potentials, which we tried afterwards, its median miss was 18%. We found none at In or H, or in a film."], "members": [{"member": "cell 3, site 134, Zn 64 (3 O and 1 H)", "r²SCAN": 34.4, "LAK": 35.2, "HSE06": 35.5}, {"member": "cell 7, site 161, Zn 71 (3 O and 1 H)", "note": "Its form leaves a lasting rearrangement of the film.", "r²SCAN": 20.8, "LAK": 21.2, "HSE06": 21.5}], "agreement": {"margin": 0.2, "all methods": {"on_each_member's_sign": {"agree": 2, "disagree": 0}, "on_each_pair's_order": {"agree": 1, "disagree": 0}}, "LAK against r²SCAN": {"on_each_member's_sign": {"agree": 2, "disagree": 0}, "on_each_pair's_order": {"agree": 1, "disagree": 0}, "mean_difference": 0.6, "mean_absolute_difference_as_percent_of_the_mean_size": 2.2, "mean_absolute_difference_in_changes_between_members_as_percent_of_their_mean_size": 2.9}, "HSE06 against r²SCAN": {"on_each_member's_sign": {"agree": 2, "disagree": 0}, "on_each_pair's_order": {"agree": 1, "disagree": 0}, "mean_difference": 0.9, "mean_absolute_difference_as_percent_of_the_mean_size": 3.3, "mean_absolute_difference_in_changes_between_members_as_percent_of_their_mean_size": 2.9}}}, {"quantity": "the size of ⁶⁷Zn's C_Q at the nearest metal to an H on metal at charge +2, in MHz", "methods_and_checks": ["Plane-wave PAW DFT in VASP 6.6.1, with the potentials In_d, Ga_d_GW, Zn, O and H, at 450 eV, in a periodic amorphous cell of about 72 metal atoms, made self-consistent at the one k-point (¼, ¼, ¼). Each run begins with a rough one in PBEsol, which in a charged cell gives a BRMIX warning, as it starts from neutral atoms. Every run is a single point at a structure that r²SCAN relaxed in our DFT code, in a cell that a learned potential had quenched. A defect's structure is a minimum from a search about one site. It needn't be the lowest there, nor its charge the stable one. The cell has one defect for about 100 O, and a uniform background cancels any charge. Its O are matched to the perfect film's by the least movement, which also names any vacant site, and a distance from the defect is from the nearest of that site and its H. r²SCAN and LAK are meta-GGAs, and HSE06 is a screened hybrid. A quadrupole coupling, as NMR sees it, is C_Q = eQV_zz/h, where V_zz is the largest principal value in size of the electric field gradient at the nucleus, with the atoms at rest and no spin. η is that tensor's asymmetry, from 0 to 1, and near 1 the sign of C_Q means little. Q is 2.85783 for ²H, −25.58 for ¹⁷O, 772 for ¹¹⁵In, 107 for ⁷¹Ga and 122 for ⁶⁷Zn, in mb (Pyykkö, Mol. Phys. 116, 1328, 2018), the last good to 8%. The cores are frozen, so their polarisation is left out. The atoms described are any H, any hydroxyl's O, the nearest metal to any H on metal and, where electrons are trapped, the nearby metal or pair of metals whose spheres gain most s electrons in r²SCAN. Beside an H, those must also match the metals that hold the electrons in our DFT code. If that leaves no O or no metal, the most changed one is added, which is that within 4 Å whose 1s level the defect moves most, up or down. In, Ga and Zn count as bonded to O within 2.65, 2.35 and 2.5 Å, and to H within 2.45, 2.2 and 2.25, and H to O within 1.3. Against PySCF's r²SCAN with all electrons in 11 small molecules, the gradients at In, Ga and Zn were on average 10 to 12% too small with the usual potentials, and 2 to 4% with semicore ones, which free the next s and p shells. With either they were about 4% too small at O, and 3% too large at H. In four cells of amorphous InGaZnO₄, semicore potentials raised In's by 10%, Ga's by 9% and Zn's by 4%. No value here is corrected for that. In five defects' cells with the usual potentials, a cutoff of 600 eV or four k-points moved an element's in r²SCAN by under 1% on average. No larger cell was tried, and no second code has repeated a film. Against seven measured couplings of Zn, Ga and O in crystalline oxides and hydroxides, r²SCAN's median miss was 20%, which misses our bar of 15%, LAK's 20% and HSE06's 18%. r²SCAN's were 20 to 26% too small at three Ga, 43% at the one Zn, and up to 17% too large at three O. With semicore potentials, which we tried afterwards, its median miss was 18%. We found none at In or H, or in a film."], "members": [{"member": "cell 3, site 134, Zn 64 (4 O and 1 H)", "r²SCAN": 20.9, "LAK": 21.4, "HSE06": 21.4}, {"member": "cell 7, site 161, Zn 62 (3 O and 1 H)", "note": "Its form relaxes to another structure in HSE06.", "r²SCAN": 10.2, "LAK": 10.2, "HSE06": 10.4}], "agreement": {"margin": 0.2, "all methods": {"on_each_member's_sign": {"agree": 2, "disagree": 0}, "on_each_pair's_order": {"agree": 1, "disagree": 0}}, "LAK against r²SCAN": {"on_each_member's_sign": {"agree": 2, "disagree": 0}, "on_each_pair's_order": {"agree": 1, "disagree": 0}, "mean_difference": 0.25, "mean_absolute_difference_as_percent_of_the_mean_size": 1.6, "mean_absolute_difference_in_changes_between_members_as_percent_of_their_mean_size": 4.7}, "HSE06 against r²SCAN": {"on_each_member's_sign": {"agree": 2, "disagree": 0}, "on_each_pair's_order": {"agree": 1, "disagree": 0}, "mean_difference": 0.35, "mean_absolute_difference_as_percent_of_the_mean_size": 2.3, "mean_absolute_difference_in_changes_between_members_as_percent_of_their_mean_size": 2.8}}}]}